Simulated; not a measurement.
{"formula": "BaN2Br2", "space_group": "P-3m1", "property": "effective masses", "method": {"name": "r²SCAN+rVV10 without spin–orbit coupling or phonons, as the bare bands' conductivity masses, averaged over each edge's carriers at 300 K", "program": "The DFT code and BoltzTraP2 26.3.1", "known_error": "We have no test on bands as narrow as its holes', whose masses depend strongly on the functional, and whose real carriers often hop as small polarons, while in our tests the electrons' masses of 12 semiconductors were 8% off HSE06's."}, "notes": ["A carrier's mass is the harmonic mean over directions.", "The distance to the next band is the least at one k-point, among the states within 0.1 eV of the edge.", "The remaining notes are on the crystal's structure and ground state.", "The gap in r²SCAN+rVV10 is typically 20 to 30% too narrow, by our tests."], "values": {"electron_mass_mₑ": 2.6, "electron_masses_by_direction_mₑ": {"in the ab plane": 3.9, "along c": 1.6}, "electron_density_of_states_mass_mₑ": 4.6, "effective_density_of_conduction_states_at_300_K_per_cm3": 2.5e+20, "conduction_bottom_at": "Γ", "distance_to_the_next_conduction_band_eV": 0.0, "hole_mass_mₑ": 8.8, "hole_masses_by_direction_mₑ": {"in the ab plane": 8.3, "along c": 10}, "hole_density_of_states_mass_mₑ": 12, "effective_density_of_valence_states_at_300_K_per_cm3": 1.1e+21, "valence_top_at": "Γ", "distance_to_the_next_valence_band_eV": 0.12}, "structure": {"cell": {"a": 5.08, "c": 7.316}, "sites": [["Ba", "1a", 0, 0, 0], ["N", "2c", 0, 0, 0.4253], ["Br", "2d", "1/3", "2/3", 0.1924]], "relaxed_in": "r²SCAN+rVV10", "starting_structure": "a calculated one from the Alexandria database"}, "ground_state": {"method": "r²SCAN+rVV10", "program": "dft", "energy_above_hull_meV_per_atom": 66, "magnetic_order": "none"}, "notes_on_the_results": {"notes": ["Two bands meet at the conduction bottom, to within 5 meV."]}, "run_times": {"this_property": ["r²SCAN+rVV10 single point with band energies, 2 runs (5 atoms, 72 k-points): 8 s (bands at 40 k-points) and 12 s (bands at 50 k-points) on 4 vCPUs (Intel Xeon).", "r²SCAN+rVV10 single point with band energies, 3 runs (5 atoms, 72 k-points): from 5 s (bands at 320 k-points) to 9 s (bands at 238 k-points) on 16 vCPUs (Intel Xeon), summing to 22 s.", "BoltzTraP2, band interpolation and Boltzmann transport (5 atoms, 5 bands, 296 irreducible k-points): 7 s on 4 vCPUs (AMD EPYC).", "Together these used 7.7 vCPU-minutes."]}}